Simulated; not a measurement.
{"formula": "LiSr4B3N6", "space_group": "Im-3m", "property": "electronic permittivity and Born charges", "method": {"name": "HSE06 perturbation theory, with the ions held, on the structure from r²SCAN", "program": "dft", "known_error": "In our tests of HSE06 on 19 crystals without moments, the electronic permittivity was typically 2% from the measured one, and at worst 35% too low."}, "notes": ["The indices and the reflectance, at normal incidence, hold well below the gap and above the vibrations, and the polarisability is by Clausius and Mossotti's relation.", "Tensors have x along a and y in the plane of a and b, and a Born tensor is that of the atom at its site's listed position, with a row for each direction of the field.", "The structure's stability wasn't tested in HSE06.", "The remaining notes are on the crystal's structure and ground state.", "The gap in r²SCAN is typically 20 to 30% too narrow, by our tests."], "structure": {"cell": {"a": 7.445}, "sites": [["Li", "2a", 0, 0, 0], ["Sr", "8c", 0.25, 0.25, 0.25], ["B", "6b", 0, 0.5, 0.5], ["N", "12e", 0.3198, 0, 0]], "relaxed_in": "r²SCAN", "starting_structure": "a measured one from the Crystallography Open Database"}, "values": {"electronic_permittivity": 3.77, "refractive_index": 1.94, "principal_refractive_indices": [1.941, 1.941, 1.941], "birefringence": 0.0, "reflectance_below_the_gap": 0.102, "electronic_polarisability_Å3_per_formula_unit": 23.6, "electronic_permittivity_tensor": [[3.77, 0, 0], [0, 3.77, 0], [0, 0, 3.77]], "born_charges_e": [{"site": "Li", "mean": 1.37}, {"site": "Sr", "mean": 2.43, "tensor": [[2.43, -0.08, -0.08], [-0.08, 2.43, -0.08], [-0.08, -0.08, 2.43]]}, {"site": "B", "mean": 0.81, "tensor": [[3.12, 0, 0], [0, -0.34, 0], [0, 0, -0.34]]}, {"site": "N", "mean": -2.26, "tensor": [[-3.02, 0, 0], [0, -1.88, 0], [0, 0, -1.88]]}]}, "ground_state": {"method": "r²SCAN", "program": "dft", "energy_above_hull_meV_per_atom": 0, "magnetic_order": "none"}, "run_times": {"this_property": ["HSE06 single point (14 atoms, 3×3×3 k-mesh): 10 s on 16 vCPUs (AMD EPYC).", "HSE06 DFPT permittivity and Born charges with their ground state (14 atoms, 3×3×3 k-mesh, further k-points of its own for the field's response): 29 s on 16 vCPUs (AMD EPYC).", "Together these used 10 vCPU-minutes."]}}